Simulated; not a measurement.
{"formula": "Sc2MgRh4Al", "space_group": "P4/mmm", "property": "orbital make-up of the electronic states", "method": {"name": "r²SCAN, with Löwdin's projections of the states", "program": "our DFT code", "known_error": "In our tests on 61 crystals, our DFT code and VASP agreed within 0.05 eV on a centre and 1 point on a share nine times in ten, but another choice of orbitals often changes a share by 10 to 60% of itself, and typically moves a centre by 0.1 eV, or by 0.3 for an early metal's d and 0.7 for a metal's p."}, "notes": ["Our DFT code projects the states on free atoms' orbitals, made orthogonal by Löwdin's method, and our own script averages over energy, so counts and shares are approximate.", "A shell's centre is the mean energy of the middle 80% of its filled states, over all its element's atoms, and its marks are the means around their 10% and 90% points. Its count includes its share of the bonds, so a formally empty shell has one too.", "Energies are from the Fermi level, and states are counted down to −12 eV, or −17 for Sc 3d and Al 3p. A shell may have gaps between its marks, so its centre is a mean and needn't be a level. Weight in a distant band can pull a mark far out, and the centre too.", "Densities of states are of both spins, and are converged to about 5%, except beside narrow peaks and in dips. Those at the Fermi level are averaged over about 0.1 eV, so beside a steep edge they take in its tail.", "The rest of the states lies in shells that aren't named, such as most elements' outer s, or in no orbital, as between the atoms. Most metals' empty p shells aren't projected on, so their neighbours' counts and shares take in part of that weight.", "The d shell of Sc is wide enough to take in part of the neighbours' states, so its weight in the filled states and at the Fermi level can be too high."], "values": {"filled_shells": {"Sc 3d": {"electrons_per_atom": 1.8, "centre_eV": -2.57, "lower_mark_eV": -4.5, "upper_mark_eV": -0.6}, "Rh 4d": {"electrons_per_atom": 8.5, "centre_eV": -2.44, "lower_mark_eV": -4.0, "upper_mark_eV": -1.2}, "Al 3p": {"electrons_per_atom": 2.2, "centre_eV": -3.31, "lower_mark_eV": -4.9, "upper_mark_eV": -0.7}}, "states_at_the_fermi_level_per_eV_per_atom": 0.3, "mean_states_per_eV_per_atom_in_ranges_from_the_fermi_level": {"−1.5 to 0 eV": 0.72, "−0.3 to 0 eV": 0.38, "0 to 0.3 eV": 0.24, "0 to 1.5 eV": 0.37}, "shares_at_the_fermi_level_percent": {"Rh 4d": 33, "Sc 3d": 26, "Al 3p": 13, "the rest": 28}, "states_at_the_fermi_level_per_eV_per_atom_of_its_element": {"Sc 3d": 0.31, "Rh 4d": 0.2, "Al 3p": 0.32}}, "structure": {"cell": {"a": 4.408, "c": 6.255}, "sites": [["Sc", "1a", 0, 0, 0], ["Sc", "1d", 0.5, 0.5, 0.5], ["Mg", "1b", 0, 0, 0.5], ["Rh", "4i", 0, 0.5, 0.2424], ["Al", "1c", 0.5, 0.5, 0]], "relaxed_in": "r²SCAN", "starting_structure": "a calculated one from the Open Quantum Materials Database"}, "ground_state": {"method": "r²SCAN", "program": "our DFT code", "energy_above_hull_meV_per_atom": 3, "magnetic_order": "none"}, "notes_on_the_results": {"notes": ["Within 1.5 eV of the Fermi level the density of states, per eV and atom and averaged over about 0.1 eV, is highest (1.75) at the lower end of that range. Within 1.5 eV of the Fermi level it is lowest (0.13) at +0.55 eV."]}, "run_times": {"this_property": ["Our DFT code, r²SCAN single point with density of states (8 atoms, 384 k-points, 2,475-point k-mesh for the density of states): 12 s on 16 vCPUs (AMD EPYC)."]}}